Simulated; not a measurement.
{"formula": "Rb6Si2O7", "space_group": "P2_1/c", "property": "lattice thermal conductivity", "of": {"temperature_K": 600}, "method": {"name": "the phonons' Boltzmann equation with three-phonon, four-phonon and isotope scattering, and wave-like tunnelling between branches, on forces from r²SCAN", "program": "The DFT code, phono3py 4.13 and FourPhonon 1.3, with our own scripts for the force constants", "known_error": "In our tests near 300 K, some in PBEsol, crystals that were too anharmonic for this method or had imaginary modes came out at 0.3 to 4 times the measured value."}, "notes": ["An element's sites are numbered in the order in which the structure lists them.", "Wavevectors q are in the reciprocal axes of the conventional cell.", "The remaining notes are on the crystal's structure and ground state.", "The gap in r²SCAN is typically 20 to 30% too narrow, by our tests."], "caution": "Some of these results are doubtful; see the notes after them.", "values": {"conductivity_W_per_m_K": null}, "structure": {"cell": {"a": 6.755, "b": 9.21, "c": 11.32, "beta": 125.57}, "sites": [["Rb", "4e", 0.1089, 0.2226, 0.2239], ["Rb", "4e", 0.293, 0.5257, 0.0458], ["Rb", "4e", 0.4801, 0.1477, 0.0915], ["Si", "4e", 0.1666, 0.6316, 0.6234], ["O", "2a", 0, 0, 0], ["O", "4e", 0.0039, 0.2234, 0.4346], ["O", "4e", 0.2296, 0.5779, 0.7789], ["O", "4e", 0.4116, 0.6555, 0.6288]], "relaxed_in": "r²SCAN", "starting_structure": "a measured one from the Crystallography Open Database"}, "ground_state": {"method": "r²SCAN", "program": "dft", "energy_above_hull_meV_per_atom": 0, "magnetic_order": "none"}, "notes_on_the_results": {"notes": ["The conductivity isn't settled, since the calculation gives its phonons a mean width of 16.3% of their frequencies, counting none as over 100%, which is too wide for the method, whose limit is 8%. That width may be the method's error, since the crystal has stiff bonds, with phonons up to 968 cm⁻¹, and where such bonds swing, as in a molecular ion, this method can overstate four-phonon scattering. Without four-phonon scattering, whose calculated rates are unsure once they are so high, the mean width would be 7.7%. The fitted force constants give no imaginary phonon.", "The solution itself came to 0.55 W/(m K), as a mean over directions. That and the figures below may be far off, and count as no values. In our tests, crystals that were too anharmonic mostly came out at 0.4 to 0.9 times their measured conductivities, but CuI at 4 times. The force constants were fitted to the forces in 70 randomly displaced supercells, with Born charges found by perturbation theory with r²SCAN.", "By direction, the solution came to 0.52 W/(m K) along a, 0.58 along b and 0.53 along c, and its principal values are 0.52, 0.56 and 0.58. The lowest lies 24° from a.", "The heat capacity is 2.01 MJ/(m³ K). In displacements as large as classical thermal motion's, the cubic forces are 25% of the harmonic ones. The strongest bonds set that figure, which says little of a loosely held atom. Over all the modes, most of which carry little heat, the phonons' widths are on average 16.3% of their frequencies, and would be 7.7% without four-phonon scattering. Four-phonon collisions make 35% of the scattering of those that carry the heat.", "Half of the heat is carried by phonons below 31 cm⁻¹, and nine tenths below 299, in a spectrum that reaches 968 and whose widest gap runs from 606 to 796. Half is carried by free paths of over 4.8 nm, in modes that hold 0.37% of the heat capacity. Half is carried by phonons that are faster than 2.0 km/s, and half by those that live longer than 1.9 ps. These medians follow whichever modes still carry the heat, so more scattering can raise them.", "By frequency, in steps of 50 cm⁻¹ from zero, the shares of the heat are 72, 12, 3, 2, 1, 1, 1, 1, 0 and 7%, with 2% above 500. By branch, counted from the lowest at each wavevector, the first 6 carry 29, 24, 18, 2, 1 and 1%, and the other 84 together 26%.", "These are the 8 modes with the largest shares of the heat on this mesh of 175 wavevectors, each with its number of equivalent wavevectors, its frequency, speed and lifetime, and their joint share: branch 3 at q = (0, 1/5, 0), ×2, 31 cm⁻¹, 4.1 km/s, 3.7 ps, 5.2%; branch 1 at q = (0, 1/5, 0), ×2, 16 cm⁻¹, 2.2 km/s, 12 ps, 4.8%; branch 1 at q = (1/7, 0, −1/5), ×2, 16 cm⁻¹, 2.2 km/s, 11 ps, 4.4%; branch 2 at q = (0, 0, 1/5), ×2, 18 cm⁻¹, 2.4 km/s, 7.1 ps, 3.2%; branch 1 at q = (0, 0, 1/5), ×2, 16 cm⁻¹, 2.2 km/s, 7.6 ps, 2.9%; branch 3 at q = (0, 0, 1/5), ×2, 28 cm⁻¹, 3.6 km/s, 2.7 ps, 2.8%; branch 2 at q = (0, 1/5, 0), ×2, 18 cm⁻¹, 2.4 km/s, 5.5 ps, 2.7%; branch 2 at q = (1/7, 0, −1/5), ×2, 17 cm⁻¹, 2.2 km/s, 6.1 ps, 2.5%. The modes nearest Γ also stand for the longer waves that the mesh misses, so their shares, and those of the lowest frequencies, depend on the mesh. The four-phonon rates are sampled at random, so the lifetime and share of a mode that is scattered mostly that way can be far off.", "It would be 25% higher without four-phonon scattering, the same with one isotope of each element, and the same by relaxation times. Tunnelling between modes gives 67% of it, or 0.37 W/(m K), which is left out of the shares of the heat above. Our own correction for the longest sound waves, which phono3py's mesh samples poorly, gives 7% of the conductivity. In grains of 100 nm, whose walls scatter every phonon, it is 0.54 W/(m K), or 98% as much. That includes 0.37 W/(m K) of tunnelling, which was calculated again with the walls' scattering added to the modes' widths. Of the heat in those grains, tunnelling aside, half is carried below 33 cm⁻¹ and nine tenths below 310, and the lowest three branches carry 68%. With tunnelling, the conductivity within such a grain is 0.51 W/(m K) along a, 0.56 along b and 0.51 along c. Tunnelling isn't calculated again for the mean values without four-phonon scattering and with one isotope of each element, but is held at 0.37 W/(m K).", "By the fitted force constants, the lowest optical mode at Γ is 41 cm⁻¹, with 82% of its kinetic energy on Rb (46% on Rb3 and 30% on Rb1) and 17% on O; and the lowest mode of the waves that double the cell, at q = (0, 0, 1/2), is 36 cm⁻¹, with 79% of its kinetic energy on Rb (31% on Rb3 and 24% on Rb2) and 15% on O. Under 40 cm⁻¹ the fit can be off by tens of cm⁻¹, and can hide a weak instability. A mode can be low because its atoms are heavy, so these shares needn't show which atom is held most loosely.", "At 600 K its phonons are strongly damped. Heat then also shifts their frequencies, which is left out, and can change the value by a third or more. The widths and the four-phonon share may be too high, and the conductivity too low, since the crystal has stiff bonds, with phonons up to 968 cm⁻¹, and where such bonds swing, as in a molecular ion, this method can overstate four-phonon scattering.", "A separate calculation of its harmonic spectrum, by frozen waves, found no imaginary mode at its own wavevectors."]}, "run_times": {"this_property": ["Drawing of randomly displaced supercells: 4 s on 4 vCPUs (AMD EPYC).", "r²SCAN single point, 74 runs: from 9 s (90 atoms, 2 k-points) to 39 s (150 atoms, 4 k-points) on 16 vCPUs, summing to 26 min.", "r²SCAN DFPT permittivity and Born charges with their ground state (30 atoms, 16 k-points, further k-points of its own for the field's response): 30 s on 16 vCPUs (AMD EPYC).", "phono3py and FourPhonon, phonon Boltzmann transport with three-phonon scattering and randomly sampled four-phonon processes, after a fit of force constants to given forces (30 atoms, 175 three-phonon q-points): 9.2 min on 16 vCPUs (AMD EPYC).", "Together these used 9.5 vCPU-hours."]}}